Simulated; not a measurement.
{"formula": "K3GdF6", "space_group": "P2_1/c", "property": "relaxed structure and ground state", "method": {"name": "RPBE", "program": "dft", "in_general": "The crystal is relaxed with density functional theory in a plane-wave PAW code, using RPBE, a GGA functional, with spin. DFT starts from a learned potential's guess (PET-MAD or PET-OMat) where that lies near the starting structure, and from the starting structure too where the guess goes far. A few collinear magnetic orders are tried wherever a moment survives, and the relaxation keeps the starting symmetry unless such an order lowers it. All this is at 0 K, for perfectly ordered crystals, without zero-point energy, spin–orbit coupling, a Hubbard U or long-range dispersion forces."}, "notes": ["This is the lowest state found from eight collinear starts."], "caution": "Some of these results are doubtful; see the notes after them.", "structure": {"cell": {"a": 6.612, "b": 6.83, "c": 11.544, "beta": 124.38}, "sites": [["K", "2a", 0, 0, 0], ["K", "4e", 0.2288, 0.0456, 0.7422], ["Gd", "2d", 0.5, 0, 0.5], ["F", "4e", 0.1727, 0.1755, 0.4523], ["F", "4e", 0.2577, 0.7308, 0.4251], ["F", "4e", 0.394, 0.0643, 0.2799]], "relaxed_in": "RPBE", "starting_structure": "a calculated one from the Materials Project", "before_relaxation": {"space_group": "P2_1/c", "cell": {"a": 6.321, "b": 6.611, "c": 10.834, "beta": 124}, "sites": [["K", "2a", 0, 0, 0], ["K", "4e", 0.2217, 0.0571, 0.7424], ["Gd", "2d", 0.5, 0, 0.5], ["F", "4e", 0.1635, 0.1791, 0.448], ["F", "4e", 0.2471, 0.7288, 0.4207], ["F", "4e", 0.3966, 0.0674, 0.2717]]}}, "values": {"volume_Å3_per_atom": 21.51, "density_g_per_cm3": 3.0, "formation_energy_eV_per_atom": -3.229, "band_gap_eV": 4.55, "least_direct_gap_eV": 5.15, "magnetic_order": "ferromagnetic", "net_spin_moment_μB_per_formula_unit": 7.0, "largest_atomic_spin_moment_μB": 6.8}, "notes_on_the_results": {"notes": ["Relaxed K₃GdF₆: space group P2_1/c, 20 atoms in the primitive cell, 21.51 Å³ per atom, 3.00 g/cm³", "Neighbours: K1 has 6 F (2 at 2.69, 2 at 2.79 and 2 at 2.81 Å) [KF₆ octahedron, angles 83 to 97°]. K2 has 7 F at 2.75 to 3.27 Å [1 more F at 3.63 Å]. Gd has 6 F (2 at 2.25 and 4 at 2.26 Å) [GdF₆ octahedron]. F1 has 1 Gd at 2.25 Å and 4 K (1 at 2.69, 1 at 2.76 and 2 at 3.27 Å). F2 has 1 Gd at 2.26 Å and 3 K (1 at 2.76, 1 at 2.79 and 1 at 3.06 Å). F3 has 1 Gd at 2.26 Å and 3 K (1 at 2.75, 1 at 2.81 and 1 at 2.82 Å). The shortest K–K distance is 3.87 Å and K–Gd 3.96 Å.", "Formation energy: −3.229 eV per atom, from bcc K (space group Im-3m), ferromagnetic hcp Gd (space group P6_3/mmc) and F₂ molecules.", "Magnetism: undecided, since the lowest states are too close to rank with confidence. One has opposed spins and no net moment, and the results here are for another, which is ferromagnetic, with a net moment of 7.00 μB per formula unit (μ₀M = 0.379 T). The moments within atomic spheres, whose radii are about 0.4 of each atom's shortest bond and so grow with it, are Gd 6.80 μB.", "Band gap (RPBE): 4.55 eV, from the top of the valence bands at Γ in the majority spin to the bottom of the conduction bands at the zone-boundary point k = (0.5, 0, 0) in the other. The least direct gap within one spin is 5.15 eV, at the zone-boundary point k = (0.5, 0, 0). Here k is in the reciprocal axes of the conventional cell."]}, "run_times": {"this_calculation": ["RPBE single point, 10 runs (spin-polarised): from 25 s (20 atoms, 18 k-points, light settings) to 68 s (40 atoms, 8 k-points, light settings) on 4 vCPUs, summing to 6.5 min.", "RPBE single point, 3 runs (spin-polarised): from 7 s (40 atoms, 8 k-points, light settings) to 18 s (20 atoms, 96 k-points) on 16 vCPUs (AMD EPYC), summing to 40 s.", "RPBE relaxation (20 atoms, 24 k-points, spin-polarised, 6 steps): 17 s on 16 vCPUs (Intel Xeon).", "RPBE single point with band energies, 2 runs (20 atoms, 96 k-points, spin-polarised): 20 s (bands at 41 k-points) and 33 s (bands at 80 k-points) on 16 vCPUs (AMD EPYC).", "Together these used 55 vCPU-minutes."]}}